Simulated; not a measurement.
{"series": "the O 1s line of O that is bonded to two Al and one In at an interface, from that of the amorphous Al₂O₃ there, by the stack", "what_changes": "the stack, and the atom's own place and strain", "about": "These values are gathered from the members' own records, and the series may have further members that aren't given here. A pair of members is compared in the methods that have both. The methods disagree on it if two put it in opposite orders, each by more than any stated margin, and it's otherwise too close to tell if one is within that margin. Signs are counted likewise. A percentage is null where the mean size is within the margin. Agreement between methods doesn't show that they're right.", "quantities": [{"quantity": "its shift, in eV", "methods_and_checks": [{"for": ["O111 in a stack of Al₂O₃ on cation-terminated In₀.₅Ga₀.₅As(001), 1.3 Å into the amorphous Al₂O₃ from interface 1"], "about": "XPS binding energies by ΔSCF in VASP 6.6.1, with plane waves to 420 eV and PAW potentials, in the screened hybrid HSE06, the meta-GGA r²SCAN and the GGA PBEsol, each self-consistent. A binding energy is the total energy with one core electron taken from one atom, less the ground state's, with the atoms held. The valence electrons relax about the hole. The hole is spherical and has no spin, and the other core electrons are frozen, so there are no multiplets, spin–orbit splittings, satellites or widths. The structures were relaxed beforehand in our DFT code's HSE06. The runs have the one k-point (¼, ¼, ¼). The electron leaves the cell, and the hole's periodic images are removed by this study's own solution of Komsa and Pasquarello's model, with the layers' calculated optical permittivities. That leaves a lone hole at its nearest interface, with the thick layer on each side going on for ever, and with any layer of under 8.5 Å between them as it is. No layer has free carriers. Each binding energy is calculated as a difference from the same line in a gas, and put on an absolute scale by the measured O 1s at 539.9 eV in H₂O (as given in Huang, J. Chem. Theory Comput., 20, 7990, 2024). A shift uses no measured value. The valence edge of In₀.₅Ga₀.₅As is its bulk's, at the layer's middle in the clean stack, in each functional's own bands, and a crystal's includes spin–orbit coupling. Its distance from this cell's last filled level is our DFT code's, with r²SCAN's for PBEsol. A measurement from the Fermi level is higher by that level's height over the edge. Against measurements, this study's HSE06 values (r²SCAN's at metals) were off on average by 0.32 eV (28.4%) in 55 shifts of atoms at interfaces or defects (with the right sign in 50 of the 51 of 0.3 eV or more), 0.33 eV (12.1%) in 16 shifts between layers (with the right sign in 16 of the 16 of 0.3 eV or more) and 0.42 eV (42% of a typical shift of 1 eV) in 38 lines counted from another element's or from a metal's Fermi level. Our marks are 25% with nine right signs in ten for each of the first two groups, and 0.5 eV for the third. By those, the first misses. Without GeO₂'s values, whose miss led us to change Ge's PAW file, the first group was 0.29 eV (26.6%) off, and the first misses. 49 more measured values have no calculated one. A measured peak's assignment to a bonding is itself often inferred, and some were measured on another shell, as Ga's and Ge's 3d. Of the shifts in the first two groups, O's 12 were 0.50 eV (32.1%) off. As a test of the frozen core, HSE06's shifts between gas molecules were set against all-electron ΔSCF in PySCF: O 1s was, on average over 15 shifts, 0.02 eV (1%) off. Each value is one atom's, in one small model, and atoms of one bonding differ by a few tenths of an eV in a glass. The core is frozen but for the hole."}, {"for": ["O116 in a stack of Al₂O₃ on In-terminated InP(001), 0.7 Å into the amorphous Al₂O₃ from interface 1"], "about": "XPS binding energies by ΔSCF in VASP 6.6.1, with plane waves to 420 eV and PAW potentials, in the screened hybrid HSE06, the meta-GGA r²SCAN and the GGA PBEsol, each self-consistent. A binding energy is the total energy with one core electron taken from one atom, less the ground state's, with the atoms held. The valence electrons relax about the hole. The hole is spherical and has no spin, and the other core electrons are frozen, so there are no multiplets, spin–orbit splittings, satellites or widths. The structures were relaxed beforehand in our DFT code's HSE06. The runs have the one k-point (¼, ¼, ¼). The electron leaves the cell, and the hole's periodic images are removed by this study's own solution of Komsa and Pasquarello's model, with the layers' calculated optical permittivities. That leaves a lone hole at its nearest interface, with the thick layer on each side going on for ever, and with any layer of under 8.5 Å between them as it is. No layer has free carriers. Each binding energy is calculated as a difference from the same line in a gas, and put on an absolute scale by the measured O 1s at 539.9 eV in H₂O (as given in Huang, J. Chem. Theory Comput., 20, 7990, 2024). A shift uses no measured value. The valence edge of InP is its bulk's, at the layer's middle in the clean stack, in each functional's own bands, and a crystal's includes spin–orbit coupling. Its distance from this cell's last filled level is our DFT code's, with r²SCAN's for PBEsol. A measurement from the Fermi level is higher by that level's height over the edge. Against measurements, this study's HSE06 values (r²SCAN's at metals) were off on average by 0.32 eV (28.4%) in 55 shifts of atoms at interfaces or defects (with the right sign in 50 of the 51 of 0.3 eV or more), 0.33 eV (12.1%) in 16 shifts between layers (with the right sign in 16 of the 16 of 0.3 eV or more) and 0.42 eV (42% of a typical shift of 1 eV) in 38 lines counted from another element's or from a metal's Fermi level. Our marks are 25% with nine right signs in ten for each of the first two groups, and 0.5 eV for the third. By those, the first misses. Without GeO₂'s values, whose miss led us to change Ge's PAW file, the first group was 0.29 eV (26.6%) off, and the first misses. 49 more measured values have no calculated one. A measured peak's assignment to a bonding is itself often inferred, and some were measured on another shell, as Ga's and Ge's 3d. Of the shifts in the first two groups, O's 12 were 0.50 eV (32.1%) off. As a test of the frozen core, HSE06's shifts between gas molecules were set against all-electron ΔSCF in PySCF: O 1s was, on average over 15 shifts, 0.02 eV (1%) off. Each value is one atom's, in one small model, and atoms of one bonding differ by a few tenths of an eV in a glass. The core is frozen but for the hole."}, {"for": ["O118 in a stack of amorphous Al₂O₃ on amorphous InGa₃Zn₂O₈, 0.9 Å into the amorphous Al₂O₃ from interface 2"], "about": "XPS binding energies by ΔSCF in VASP 6.6.1, with plane waves to 420 eV and PAW potentials, in the screened hybrid HSE06, the meta-GGA r²SCAN and the GGA PBEsol, each self-consistent. A binding energy is the total energy with one core electron taken from one atom, less the ground state's, with the atoms held. The valence electrons relax about the hole. The hole is spherical and has no spin, and the other core electrons are frozen, so there are no multiplets, spin–orbit splittings, satellites or widths. The structures were relaxed beforehand in our DFT code's HSE06. The runs have the one k-point (¼, ¼, ¼). The electron leaves the cell, and the hole's periodic images are removed by this study's own solution of Komsa and Pasquarello's model, with the layers' calculated optical permittivities. That leaves a lone hole at its nearest interface, with the thick layer on each side going on for ever, and with any layer of under 8.5 Å between them as it is. No layer has free carriers. Each binding energy is calculated as a difference from the same line in a gas, and put on an absolute scale by the measured O 1s at 539.9 eV in H₂O (as given in Huang, J. Chem. Theory Comput., 20, 7990, 2024). A shift uses no measured value. The valence edge of amorphous InGa₃Zn₂O₈ is its bulk's, at the layer's middle in the clean stack, in each functional's own bands, and a crystal's includes spin–orbit coupling. Its distance from this cell's last filled level is our DFT code's, with r²SCAN's for PBEsol. A measurement from the Fermi level is higher by that level's height over the edge. Against measurements, this study's HSE06 values (r²SCAN's at metals) were off on average by 0.32 eV (28.4%) in 55 shifts of atoms at interfaces or defects (with the right sign in 50 of the 51 of 0.3 eV or more), 0.33 eV (12.1%) in 16 shifts between layers (with the right sign in 16 of the 16 of 0.3 eV or more) and 0.42 eV (42% of a typical shift of 1 eV) in 38 lines counted from another element's or from a metal's Fermi level. Our marks are 25% with nine right signs in ten for each of the first two groups, and 0.5 eV for the third. By those, the first misses. Without GeO₂'s values, whose miss led us to change Ge's PAW file, the first group was 0.29 eV (26.6%) off, and the first misses. 49 more measured values have no calculated one. A measured peak's assignment to a bonding is itself often inferred, and some were measured on another shell, as Ga's and Ge's 3d. Of the shifts in the first two groups, O's 12 were 0.50 eV (32.1%) off. As a test of the frozen core, HSE06's shifts between gas molecules were set against all-electron ΔSCF in PySCF: O 1s was, on average over 15 shifts, 0.02 eV (1%) off. Each value is one atom's, in one small model, and atoms of one bonding differ by a few tenths of an eV in a glass. The core is frozen but for the hole."}, {"for": ["O135 in a stack of amorphous Al₂O₃ on amorphous InGaZn₄O₇, 1.3 Å into the amorphous Al₂O₃ from interface 2"], "about": "XPS binding energies by ΔSCF in VASP 6.6.1, with plane waves to 420 eV and PAW potentials, in the screened hybrid HSE06, the meta-GGA r²SCAN and the GGA PBEsol, each self-consistent. A binding energy is the total energy with one core electron taken from one atom, less the ground state's, with the atoms held. The valence electrons relax about the hole. The hole is spherical and has no spin, and the other core electrons are frozen, so there are no multiplets, spin–orbit splittings, satellites or widths. The structures were relaxed beforehand in our DFT code's HSE06. The runs have the one k-point (¼, ¼, ¼). The electron leaves the cell, and the hole's periodic images are removed by this study's own solution of Komsa and Pasquarello's model, with the layers' calculated optical permittivities. That leaves a lone hole at its nearest interface, with the thick layer on each side going on for ever, and with any layer of under 8.5 Å between them as it is. No layer has free carriers. Each binding energy is calculated as a difference from the same line in a gas, and put on an absolute scale by the measured O 1s at 539.9 eV in H₂O (as given in Huang, J. Chem. Theory Comput., 20, 7990, 2024). A shift uses no measured value. The valence edge of amorphous InGaZn₄O₇ is its bulk's, at the layer's middle in the clean stack, in each functional's own bands, and a crystal's includes spin–orbit coupling. Its distance from this cell's last filled level is our DFT code's, with r²SCAN's for PBEsol. A measurement from the Fermi level is higher by that level's height over the edge. Against measurements, this study's HSE06 values (r²SCAN's at metals) were off on average by 0.32 eV (28.4%) in 55 shifts of atoms at interfaces or defects (with the right sign in 50 of the 51 of 0.3 eV or more), 0.33 eV (12.1%) in 16 shifts between layers (with the right sign in 16 of the 16 of 0.3 eV or more) and 0.42 eV (42% of a typical shift of 1 eV) in 38 lines counted from another element's or from a metal's Fermi level. Our marks are 25% with nine right signs in ten for each of the first two groups, and 0.5 eV for the third. By those, the first misses. Without GeO₂'s values, whose miss led us to change Ge's PAW file, the first group was 0.29 eV (26.6%) off, and the first misses. 49 more measured values have no calculated one. A measured peak's assignment to a bonding is itself often inferred, and some were measured on another shell, as Ga's and Ge's 3d. Of the shifts in the first two groups, O's 12 were 0.50 eV (32.1%) off. As a test of the frozen core, HSE06's shifts between gas molecules were set against all-electron ΔSCF in PySCF: O 1s was, on average over 15 shifts, 0.02 eV (1%) off. Each value is one atom's, in one small model, and atoms of one bonding differ by a few tenths of an eV in a glass. The core is frozen but for the hole."}, {"for": ["O96 in a stack of Al₂O₃ on In-terminated InAs(001), 1.3 Å into the amorphous Al₂O₃ from interface 1"], "about": "XPS binding energies by ΔSCF in VASP 6.6.1, with plane waves to 420 eV and PAW potentials, in the screened hybrid HSE06, the meta-GGA r²SCAN and the GGA PBEsol, each self-consistent. A binding energy is the total energy with one core electron taken from one atom, less the ground state's, with the atoms held. The valence electrons relax about the hole. The hole is spherical and has no spin, and the other core electrons are frozen, so there are no multiplets, spin–orbit splittings, satellites or widths. The structures were relaxed beforehand in our DFT code's HSE06. The runs have the one k-point (¼, ¼, ¼). The electron leaves the cell, and the hole's periodic images are removed by this study's own solution of Komsa and Pasquarello's model, with the layers' calculated optical permittivities. That leaves a lone hole at its nearest interface, with the thick layer on each side going on for ever, and with any layer of under 8.5 Å between them as it is. No layer has free carriers. Each binding energy is calculated as a difference from the same line in a gas, and put on an absolute scale by the measured O 1s at 539.9 eV in H₂O (as given in Huang, J. Chem. Theory Comput., 20, 7990, 2024). A shift uses no measured value. The valence edge of InAs is its bulk's, at the layer's middle in the clean stack, in each functional's own bands, and a crystal's includes spin–orbit coupling. Its distance from this cell's last filled level is our DFT code's, with r²SCAN's for PBEsol. A measurement from the Fermi level is higher by that level's height over the edge. Against measurements, this study's HSE06 values (r²SCAN's at metals) were off on average by 0.32 eV (28.4%) in 55 shifts of atoms at interfaces or defects (with the right sign in 50 of the 51 of 0.3 eV or more), 0.33 eV (12.1%) in 16 shifts between layers (with the right sign in 16 of the 16 of 0.3 eV or more) and 0.42 eV (42% of a typical shift of 1 eV) in 38 lines counted from another element's or from a metal's Fermi level. Our marks are 25% with nine right signs in ten for each of the first two groups, and 0.5 eV for the third. By those, the first misses. Without GeO₂'s values, whose miss led us to change Ge's PAW file, the first group was 0.29 eV (26.6%) off, and the first misses. 49 more measured values have no calculated one. A measured peak's assignment to a bonding is itself often inferred, and some were measured on another shell, as Ga's and Ge's 3d. Of the shifts in the first two groups, O's 12 were 0.50 eV (32.1%) off. As a test of the frozen core, HSE06's shifts between gas molecules were set against all-electron ΔSCF in PySCF: O 1s was, on average over 15 shifts, 0.02 eV (1%) off. Each value is one atom's, in one small model, and atoms of one bonding differ by a few tenths of an eV in a glass. The core is frozen but for the hole."}], "members": [{"member": "O111 in a stack of Al₂O₃ on cation-terminated In₀.₅Ga₀.₅As(001), 1.3 Å into the amorphous Al₂O₃ from interface 1", "note": "The disorder of so small a cell leaves a built-in field of about 0.5 V/nm in the film, in HSE06, which shifts its levels with depth.", "HSE06": -0.56, "r²SCAN": -0.6, "PBEsol": -0.61}, {"member": "O116 in a stack of Al₂O₃ on In-terminated InP(001), 0.7 Å into the amorphous Al₂O₃ from interface 1", "note": "The disorder of so small a cell leaves a built-in field of about 0.5 V/nm in the film, in HSE06, which shifts its levels with depth.", "HSE06": -0.39, "r²SCAN": -0.43, "PBEsol": -0.42}, {"member": "O118 in a stack of amorphous Al₂O₃ on amorphous InGa₃Zn₂O₈, 0.9 Å into the amorphous Al₂O₃ from interface 2", "HSE06": -0.34, "r²SCAN": -0.39, "PBEsol": -0.38}, {"member": "O135 in a stack of amorphous Al₂O₃ on amorphous InGaZn₄O₇, 1.3 Å into the amorphous Al₂O₃ from interface 2", "HSE06": -0.29, "r²SCAN": -0.34, "PBEsol": -0.35}, {"member": "O96 in a stack of Al₂O₃ on In-terminated InAs(001), 1.3 Å into the amorphous Al₂O₃ from interface 1", "HSE06": -0.25, "r²SCAN": -0.28, "PBEsol": -0.32}], "agreement": {"margin": 0.1, "all methods": {"on_each_member's_sign": {"agree": 5, "disagree": 0}, "on_each_pair's_order": {"agree": 4, "disagree": 0, "too_close_to_tell": 6}}, "r²SCAN against HSE06": {"on_each_member's_sign": {"agree": 5, "disagree": 0}, "on_each_pair's_order": {"agree": 5, "disagree": 0, "too_close_to_tell": 5}, "mean_difference": -0.042, "mean_absolute_difference_as_percent_of_the_mean_size": 11.5, "mean_absolute_difference_in_changes_between_members_as_percent_of_their_mean_size": 6.9}, "PBEsol against HSE06": {"on_each_member's_sign": {"agree": 5, "disagree": 0}, "on_each_pair's_order": {"agree": 4, "disagree": 0, "too_close_to_tell": 6}, "mean_difference": -0.05, "mean_absolute_difference_as_percent_of_the_mean_size": 13.7, "mean_absolute_difference_in_changes_between_members_as_percent_of_their_mean_size": 13.9}}}]}